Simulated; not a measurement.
{"formula": "ZrO2", "space_group": "Pca2_1", "property": "point defect", "of": {"defect": "Y on Zr's site"}, "method": {"name": "r²SCAN supercell at one k-point, searched from several starting structures in PBEsol, corrected for its size, and set against HSE06's band edges, with the energies of the states that are stable or nearly so from a larger supercell of 192 atoms", "program": "VASP 6.6.1, with our DFT code for the band edges and the permittivity, and pydefect 0.10.1 for the correction", "known_error": "Twenty-four acceptors' levels were 0.26 eV from measured ones on average, and mostly too deep, and localised holes were up to 0.8 eV too deep; formation energies were 0.5 eV off for Schottky and Frenkel pairs, nearly all in halides, and a like calculation of neutral oxygen vacancies was 0.8 eV off; those tests had no larger supercell, with which 21 acceptors' error fell from 0.22 to 0.16 eV."}, "notes": ["Charges from +1 to −1 were calculated, in a supercell of 96 atoms whose images lie 10.6 Å apart. There, at one mean-value k-point, away from Γ, VASP relaxed 25 defect structures with PBEsol, and then, with r²SCAN, the best at each charge that the defect held. A relaxation stops, often at its first step in the second functional, once it is predicted to gain under 4 meV more in the first or 8 meV in the second, and that gain is counted. One that runs out of steps may have up to 50 meV left. The size correction (after Kumagai and Oba) uses a static permittivity of 22 to 28 by axis.", "The remaining notes are on the crystal's structure and ground state.", "The gap in r²SCAN is typically 20 to 30% too narrow, by our tests."], "caution": "Some of these results are doubtful; see the notes after them.", "structure": {"cell": {"a": 5.287, "b": 5.073, "c": 5.098}, "sites": [["Zr", "4a", 0.0306, 0.2336, 0], ["O", "4a", 0.1342, 0.4323, 0.3582], ["O", "4a", 0.2294, 0.9637, 0.7512]], "relaxed_in": "r²SCAN", "starting_structure": "a calculated one from the Materials Project"}, "values": {"host_band_gap_eV": 5.5, "stable_charges": [1, 0, -1], "transition_levels": [{"charges": "+1/0", "above_valence_band_eV": null, "below_conduction_band_eV": null}, {"charges": "0/-1", "above_valence_band_eV": 0.73, "below_conduction_band_eV": 4.76, "kind": "hole localised at the defect"}], "formation_energy_with_fermi_level_at_valence_band_top_eV": {"+1": 1.32, "0": 1.99, "-1": 2.73}, "formation_energy_with_fermi_level_in_mid_gap_eV": -0.02, "growth_for_these_energies": {"favours_the_defect": "most", "chemical_potentials_from_elements_at_0_K_eV": {"Y": -8.4, "Zr": -8.98}, "in_equilibrium_with": ["O₂ gas at 1000 K and 1 bar", "solid Y₂Zr₄O₁₁ from our own calculations"]}, "unpaired_electrons": {"+1": 0, "0": 1, "-1": 0}, "capture_of_a_carrier": {"charge_before": 0, "captures": "electron", "zero_phonon_line_eV": 4.76, "relaxation_energy_eV": 1.07, "mean_phonon_energy_meV": 55, "huang_rhys_factor": 19.5, "classical_barrier_to_nonradiative_capture_eV": 3.18, "emission_peak_if_radiative_eV": 3.69, "emission_width_at_300_K_eV": 0.64}}, "ground_state": {"method": "r²SCAN", "program": "our DFT code", "energy_above_hull_meV_per_atom": 17, "magnetic_order": "none"}, "notes_on_the_results": {"notes": ["Aligned by the mean electrostatic potential, HSE06's valence-band top lies 0.73 eV below r²SCAN's, and its conduction-band bottom 0.38 eV above r²SCAN's, whose gap is 4.39 eV with the supercell's settings. Unless it is said below, a deep level stays put while those edges move, so its depth changes by that edge's shift.", "With r²SCAN, VASP also relaxed the states that are stable or nearly so in a larger supercell, of 192 atoms whose images lie 14.4 Å apart, and corrected them likewise. That changed their energies by −0.02 eV at +1, −0.01 eV at 0 with the hole trapped and −0.01 eV at −1. The results include those changes, while the structures, the relaxation that follows a capture and any other state's energy are the first cell's. Counting from the valence-band top, the first cell alone gave (+1/0) unsettled at 0.66 eV; (0/−1) at 0.74 eV.", "The level (+1/0) isn't settled, since if the localised hole comes out too deep, it comes out too near the valence band. The crossing (+1/−1) doesn't depend on that, and lies 0.70 eV above the valence-band top. At the level (0/−1) the hole is localised on a pair of O that were 2.70 Å apart. Its energy is taken from the orbital that it empties, in the distorted cell with that orbital filled, since r²SCAN would spread it out, and moves with the valence-band top from r²SCAN to HSE06.", "At a charge of −1, it has 7 O at 2.16 to 2.35 Å, where Zr had 7 O at 2.04 to 2.27 Å. At a charge of +1, it has 7 O at 2.11 to 2.35 Å, where Zr had 7 O at 2.04 to 2.27 Å, and lies 0.3 Å off the site, and one O atom has moved 0.9 Å off its site. At a charge of 0 the defect has the localised hole. It is shared by two O, which close from 2.70 to 2.44 Å and hold 53% and 25% of its orbital.", "At a charge of 0 the defect can capture an electron from the conduction-band bottom, which frees 4.76 eV. The atoms then move, by 2.2 amu^½ Å in mass-weighted distance, and give 1.07 eV to phonons, so the emission peaks at 3.69 eV. Of that relaxation, 0.29 eV is the correction for the cell's size, mostly for the ions' polarisation beyond it. The motion and its forces are only those within the cell. By the forces that set off that motion, the phonons' mean energy is 55 meV, and so the Huang–Rhys factor is 20. That makes the band 0.57 eV wide at half its height in the cold, and 0.64 eV at 300 K. The two states' parabolas cross 3.2 eV up, which is the classical barrier to capture without light. Any error in HSE06's gap passes into these energies. Stiff modes rule the phonons' mean energy, so the Huang–Rhys factor is a lower bound. The electron is taken from its band's edge, though by this method it first traps itself in this crystal, by perhaps 0.28 eV, which would lower the zero-phonon line by as much. In our tests in GaN, this method's emission peaks were 0.15 to 0.9 eV too low.", "By this method a hole also traps itself in the perfect crystal, by 0.52 eV, so no more than the rest of its depth binds it to the defect.", "These numbers aren't settled, and are only for information. Counted from the valence-band top, the runs put the level (+1/0) at 0.67 eV.", "O₂ is taken as no richer than at 1000 K and 1 bar, and all else is at 0 K. With the Fermi level less than 2.77 eV below the conduction-band bottom its energy is below zero, so it would form until it had pushed the Fermi level back.", "The charge 0 is stable by only 0.03 eV, which is within this method's error, so it may not be stable at all. This Y has no valence electron left to give once the defect's charge is −1, so at +1 the further holes are on the host's atoms, some of which may have formed a new bond. Only the nearest neighbours are listed, so longer bonds may be left out. Where Y has a partly filled d shell, its levels are less sure, since r²SCAN misplaces such a shell. HSE06 often makes so wide a gap too narrow, by a few tenths of an eV or, in the widest, by over 2 eV, so levels may lie further from one edge or both than is given, and one just inside the true gap may be missed. The edges' error also passes into the formation energies of charged states, and of those with a shallow or localised carrier.", "The remaining notes are on the crystal's structure and ground state.", "The crystal lies 17 meV per atom above another structure of this formula, a measured one (COD 2300296) in space group P2_1/c."]}, "run_times": {"this_property": ["Our DFT code, r²SCAN single point (12 atoms, 72 k-points): 4 s on 4 vCPUs (AMD EPYC).", "Our DFT code, HSE06 single point with band energies (12 atoms, 36 k-points, bands at 8 k-points): 55 s on 16 vCPUs (Intel Xeon).", "Our DFT code, r²SCAN single point with band energies (12 atoms, 128 k-points, bands at 4 k-points): 6 s on 4 vCPUs (AMD EPYC).", "Our DFT code, r²SCAN DFPT Γ-point phonons, permittivity and Born charges with their ground state (12 atoms, 72 k-points, further k-points of its own for the field's response): 13 s on 16 vCPUs (AMD EPYC).", "pydefect, finite-size charge corrections, 36 runs: 2 to 5 s each on 4 vCPUs, summing to 91 s.", "Its runs, timed or not, include those on the perfect crystal, and any on an element, but not those behind its hull of competing phases."]}}